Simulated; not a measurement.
{"formula": "RhZn2Ga", "space_group": "P2_1/m", "property": "relaxed structure and formation energy", "method": {"name": "r²SCAN", "program": "dft", "known_error": "On alloys and other crystals with few anions or none in our tests, it missed measured formation enthalpies by 0.05 eV per atom and volumes by 1.5% on average. Its competing phases and elements may have used any of our builds. Put on one zero, their energies agreed within 0.13 meV per atom in nine of ten, but about one magnetic run in fifty ended in another state."}, "notes": ["A learned potential took the relaxation's first steps, and DFT finished it. No distortion of lower symmetry was looked for, except any that an order of spins or orbitals brings, so the crystal may be unstable against one.", "The hull is built from a list of measured and predicted phases of these elements, in the same method. Most of those were relaxed by a learned potential and then loosely by DFT, which in a few left the potential's cell as it was.", "In our tests the cohesive energies of 22 transition metals missed by 0.4 eV per atom on average, and a compound carries its elements' errors in proportion.", "The states at the Fermi level are averaged over about 0.1 eV.", "A label such as Zn1 counts that element's sites, in the structure's order.", "The formation energy is relative to fcc Rh, hcp Zn and α-Ga.", "Our list of phases has no other structure of this formula, so none was compared."], "values": {"formation_energy_eV_per_atom": -0.379, "energy_above_hull_meV_per_atom": 48, "cohesive_energy_eV_per_atom": 3.18, "band_gap_eV": 0.0, "states_at_fermi_level_per_eV_per_atom": 0.36, "unenhanced_sommerfeld_coefficient_mJ_per_K2_per_mol_of_atoms": 0.86, "density_g_per_cm3": 8.99, "volume_Å3_per_atom": 14.01, "magnetic_order": "none", "dimensions_of_bonding": 3, "is_polar": false, "nearest_neighbours_Å": {"Zn–Zn": 2.42, "Rh–Ga": 2.54}, "neighbours": {"Rh": "4 Ga (2 at 2.54, 1 at 2.65 and 1 at 2.69 Å) and 7 Zn (2 at 2.65, 3 at 2.69 and 2 at 2.80 Å)", "Zn1": "6 Zn (1 at 2.47 and 5 at 2.78 to 2.86 Å), 4 Rh (2 at 2.69 and 2 at 2.80 Å) and 2 Ga at 2.71 Å", "Zn2": "6 Zn (3 at 2.42 to 2.47 and 3 at 2.82 to 2.86 Å), 2 Ga at 2.65 and 2.68 Å and 3 Rh (2 at 2.65 and 1 at 2.69 Å)", "Ga": "4 Rh (2 at 2.54, 1 at 2.65 and 1 at 2.69 Å), 4 Zn (1 at 2.65, 1 at 2.68 and 2 at 2.71 Å) and 2 Ga at 2.74 Å"}, "shortest_distances_of_other_pairs_Å": {"Rh–Rh": 3.23}, "lowest_mixture_of_other_formulas": [{"formula": "Rh2Zn11", "space_group": "I-43m", "share_of_atoms": 0.52, "formation_energy_eV_per_atom": -0.275, "structure_is_from": "the Materials Project"}, {"formula": "Rh3Ga5", "space_group": "P-1", "share_of_atoms": 0.4, "formation_energy_eV_per_atom": -0.633, "structure_is_from": "the Materials Project"}, {"formula": "RhZn3", "space_group": "I4/mmm", "share_of_atoms": 0.08, "formation_energy_eV_per_atom": -0.386, "structure_is_from": "Alexandria"}], "energy_above_that_mixture_meV_per_atom": 48}, "structure": {"cell": {"a": 5.176, "b": 4.143, "c": 5.3, "beta": 99.57}, "sites": [["Rh", "2e", 0.1915, 0.25, 0.1747], ["Zn", "2e", 0.1039, 0.25, 0.6608], ["Zn", "2e", 0.6213, 0.25, 0.5389], ["Ga", "2e", 0.6743, 0.25, 0.0506]], "relaxed_in": "r²SCAN", "before_relaxation": {"source": "a calculated one from the Alexandria database", "space_group": "P2_1/m", "cell": {"a": 5.223, "b": 4.206, "c": 5.364, "beta": 98.55}, "sites": [["Rh", "2e", 0.1948, 0.25, 0.1803], ["Zn", "2e", 0.1048, 0.25, 0.6665], ["Zn", "2e", 0.6216, 0.25, 0.5377], ["Ga", "2e", 0.6759, 0.25, 0.0477]]}}, "notes_on_the_results": {"notes": ["No lower state came from starting with parallel or opposed spins."]}, "run_times": {"relaxation_and_ground_state": ["The learned potential PET-MAD, first guess at the structure, which DFT may not use (8 atoms): 11 s on 4 vCPUs (AMD EPYC).", "r²SCAN single point, 8 runs (8 atoms): from 11 s (288 k-points, light settings) to 22 s (288 k-points, spin-polarised, light settings) on 4 vCPUs (Intel Xeon), summing to 2.3 min.", "r²SCAN single point, 5 runs: from 6 s to 14 s (both of those: 16 atoms, 144 k-points, spin-polarised, light settings) on 16 vCPUs, summing to 55 s.", "r²SCAN relaxation, 2 runs (8 atoms, 6 steps): 13 s (336 k-points) and 20 s (756 k-points) on 16 vCPUs (Intel Xeon).", "r²SCAN single point with band energies (8 atoms, 420 k-points, bands at 537 k-points): 25 s on 16 vCPUs (Intel Xeon).", "Together these used 40 vCPU-minutes."]}}